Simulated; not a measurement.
{"formula": "Nb2MnRu3", "space_group": "P6_3/mmc", "property": "magnetic ground state among collinear orders", "method": {"name": "r²SCAN", "program": "dft", "known_error": "On metals of V to Ni other than oxides and halides in our tests, it told rightly whether a magnet has a net moment or is an antiferromagnet in 82 of 96, made strong magnets' net moments 14% too large on average, and gave moments to 13 of 22 that have no magnetic order. Its competing phases and elements may have used any of our builds. Put on one zero, their energies agreed within 0.13 meV per atom in nine of ten, but about one magnetic run in fifty ended in another state."}, "notes": ["The moments are spins alone, and a site's is that within a sphere whose radius is about 0.4 of its atom's shortest bond.", "Plain r²SCAN's moments in the antiferromagnetic metals that we tested were about right where the measured ones are large, but 1 to 2 μB too high where those are about 2 μB or less. Plain r²SCAN also gives moments, small or large, to many metals that have no magnetic order."], "caution": "Some of these results are doubtful; see the notes after them.", "structure": {"cell": {"a": 5.152, "c": 7.885}, "sites": [["Nb", "4f", "1/3", "2/3", 0.0638], ["Mn", "2a", 0, 0, 0], ["Ru", "6h", 0.8287, 0.6574, 0.25]], "relaxed_in": "r²SCAN", "starting_structure": "a calculated one from the Open Quantum Materials Database"}, "values": {"magnetic_order": "antiferromagnetic", "kind_of_order_is_decided_in_this_method": true, "net_moment_μB_per_formula_unit": 0.0, "site_moments_μB": {"Nb": [0.05, -0.05], "Mn": [2.87, -2.87], "Ru": [0.08, -0.08, 0.05, -0.05]}, "list_of_orders": [{"order": "the ground state's order (spins opposed in none of the Mn–Mn pairs at 3.97 Å and 2/3 at 5.14 Å)", "energy_meV_per_magnetic_atom": -14.6}, {"order": "spins opposed in half of the Mn–Mn pairs at 3.97 Å and none at 5.14 Å", "energy_meV_per_magnetic_atom": -7.7}, {"order": "spins opposed in half of the Mn–Mn pairs at 3.97 Å and 2/3 at 5.14 Å", "energy_meV_per_magnetic_atom": -7.4}, {"order": "parallel spins", "energy_meV_per_magnetic_atom": 0}, {"order": "spins opposed in all of the Mn–Mn pairs at 3.97 Å and 2/3 at 5.14 Å", "energy_meV_per_magnetic_atom": 19.4}]}, "ground_state": {"method": "r²SCAN", "program": "dft", "energy_above_hull_meV_per_atom": 181}, "notes_on_the_results": {"notes": ["By their coarse meshes of k-points, the list's energies can be several meV off.", "Spins are parallel out to 3.94 Å, and opposed in 2/3 of the Mn–Mn pairs at 5.15 Å and in 2/3 at 6.49 Å. The spins form alternating (100) layers, 4.5 Å apart.", "This is the lowest state found from eight collinear starts. The list's distances and energies, per Mn, are from rougher runs with fewer k-points, on the structure relaxed from parallel spins. With the two compared states relaxed and with the full k-points, this state lies 33 meV per Mn below parallel spins. The list leaves out further states, from +82 up.", "By our own fit to the orders' energies, the couplings compete. So a non-collinear order, which this search leaves out, is likely to be lower."]}}